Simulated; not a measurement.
{"formula": "Hf5Fe4Pt", "space_group": "P4/mmm", "property": "altermagnetism and spin splitting", "method": {"name": "r²SCAN", "program": "dft", "known_error": "Its classing of a given order agreed with a second analysis for all 137 antiferromagnets in our tests, so it is as sure as the calculated order and structure."}, "notes": ["In the calculated order, spins are parallel out to 3.16 Å, and opposed in half of the Fe1–Fe1 pairs at 3.18 Å and in half of the Fe2–Fe2 pairs at 3.18 Å. An element's sites are numbered as they come in the structure. The real crystal's pattern can be another.", "The values leave out spin–orbit coupling.", "The remaining notes are on the crystal's structure and ground state.", "r²SCAN puts the magnetic metals Cr, Fe and Co too low in energy beside many of their compounds, so one that has been made can seem unstable, most of all where that element is among its competing phases.", "r²SCAN can give a metal moments that are too large, or that the real one lacks, and can choose the wrong order."], "caution": "The crystal's structure or ground state is in some doubt; see the notes after the results.", "structure": {"cell": {"a": 3.179, "c": 15.963}, "sites": [["Hf", "1a", 0, 0, 0], ["Hf", "2g", 0, 0, 0.1952], ["Hf", "2g", 0, 0, 0.3909], ["Fe", "2h", 0.5, 0.5, 0.0989], ["Fe", "2h", 0.5, 0.5, 0.2985], ["Pt", "1d", 0.5, 0.5, 0.5]], "relaxed_in": "r²SCAN", "starting_structure": "a calculated one from the Alexandria database"}, "values": {"is_altermagnet": false, "largest_spin_moment_within_a_sphere_μB": 1.36}, "ground_state": {"method": "r²SCAN", "program": "dft", "energy_above_hull_meV_per_atom": 87, "magnetic_order": "antiferromagnetic"}, "notes_on_the_results": {"notes": ["It isn't an altermagnet, since a translation takes one spin's atoms to the other's, which makes the two spins' bands the same at every k-point. None of the orders that were searched is one.", "The remaining notes are on the crystal's structure and ground state.", "In its magnetic order, a distortion strains the crystal by up to 0.9%, which is averaged out in the structure that is given."]}}